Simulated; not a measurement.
{"formula": "HfMnAl5", "space_group": "P4/mmm", "property": "orbital make-up of the electronic states", "method": {"name": "r²SCAN, with Löwdin's projections of the states", "program": "our DFT code", "known_error": "In our tests on 61 crystals, our DFT code and VASP agreed within 0.05 eV on a centre and 1 point on a share nine times in ten, but another choice of orbitals often changes a share by 10 to 60% of itself, and typically moves a centre by 0.1 eV, or by 0.3 for an early metal's d and 0.7 for a metal's p."}, "notes": ["Our DFT code projects the states on free atoms' orbitals, made orthogonal by Löwdin's method, and our own script averages over energy, so counts and shares are approximate.", "A shell's centre is the mean energy of the middle 80% of its filled states, over all its element's atoms, and its marks are the means around their 10% and 90% points. Its count includes its share of the bonds, so a formally empty shell has one too.", "Energies are from the Fermi level, and states are counted down to −12 eV, or −17 for Hf 5d and Al 3p. A shell may have gaps between its marks, so its centre is a mean and needn't be a level. Weight in a distant band can pull a mark far out, and the centre too.", "Densities of states are of both spins, and are converged to about 5%, except beside narrow peaks and in dips. Those at the Fermi level are averaged over about 0.1 eV, so beside a steep edge they take in its tail.", "The rest of the states lies in shells that aren't named, such as most elements' outer s, or in no orbital, as between the atoms. Most metals' empty p shells aren't projected on, so their neighbours' counts and shares take in part of that weight.", "These states are calculated without spin–orbit coupling, which would split Hf 5d.", "The remaining notes are on the crystal's structure and ground state.", "r²SCAN can give a metal moments that are too large, or that the real one lacks, and can choose the wrong order."], "values": {"filled_shells": {"Hf 5d": {"electrons_per_atom": 3.4, "centre_eV": -2.79, "lower_mark_eV": -6.0, "upper_mark_eV": -0.7}, "Mn 3d": {"electrons_per_atom": 6.1, "centre_eV": -1.97, "lower_mark_eV": -3.7, "upper_mark_eV": -0.6}, "Al 3p": {"electrons_per_atom": 2.1, "centre_eV": -3.68, "lower_mark_eV": -7.6, "upper_mark_eV": -0.9}}, "states_at_the_fermi_level_per_eV_per_atom": 0.27, "mean_states_per_eV_per_atom_in_ranges_from_the_fermi_level": {"−1.5 to 0 eV": 0.51, "−0.3 to 0 eV": 0.27, "0 to 0.3 eV": 0.23, "0 to 1.5 eV": 0.47}, "shares_at_the_fermi_level_percent": {"Al 3p": 35, "Mn 3d": 32, "Hf 5d": 25, "the rest": 9}, "states_at_the_fermi_level_per_eV_per_atom_of_its_element": {"Hf 5d": 0.47, "Mn 3d": 0.6, "Al 3p": 0.13}}, "structure": {"cell": {"a": 4.18, "c": 6.639}, "sites": [["Hf", "1a", 0, 0, 0], ["Mn", "1b", 0, 0, 0.5], ["Al", "1c", 0.5, 0.5, 0], ["Al", "4i", 0, 0.5, 0.3017]], "relaxed_in": "r²SCAN", "starting_structure": "a calculated one from the Alexandria database"}, "ground_state": {"method": "r²SCAN", "program": "our DFT code", "energy_above_hull_meV_per_atom": 66, "magnetic_order": "antiferromagnetic"}, "notes_on_the_results": {"notes": ["Within 1.5 eV of the Fermi level the density of states, per eV and atom and averaged over about 0.1 eV, is highest (0.82) at −0.85 eV. It stays above half of that from −1.33 to −0.28 eV. Within 1.5 eV of the Fermi level it is lowest (0.21) at +0.15 eV."]}, "run_times": {"this_property": ["Our DFT code, r²SCAN single point with density of states (14 atoms, 7×7×7 k-mesh, 12×12×12 k-mesh for the density of states, spin-polarised): 51 s on 16 vCPUs (Intel Xeon)."]}}